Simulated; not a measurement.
{"formula": "HgCd7Te8", "space_group": "F-43m", "property": "point defect", "of": {"defect": "interstitial H"}, "method": {"name": "r²SCAN+rVV10 supercell at one k-point, searched from several starting structures in PBEsol, corrected for its size, and set against HSE06's band edges, with the energies of the states that are stable or nearly so from a larger supercell of 128 atoms", "program": "VASP 6.6.1, with our DFT code for the band edges and the permittivity, and pydefect 0.10.1 for the correction", "known_error": "Hydrogen's levels were 0.07 eV from measured ones on average in eight semiconductors; formation energies were 0.5 eV off for Schottky and Frenkel pairs, nearly all in halides, and a like calculation of neutral oxygen vacancies was 0.8 eV off; those tests had no larger supercell."}, "notes": ["Charges from +1 to −1 were calculated, in a supercell of 64 atoms whose images lie 13.0 Å apart. There, at one mean-value k-point, away from Γ, VASP relaxed 20 defect structures with PBEsol, and then, with r²SCAN+rVV10, the best at each charge that the defect held. A relaxation stops, often at its first step in the second functional, once it is predicted to gain under 4 meV more in the first or 8 meV in the second, and that gain is counted. One that runs out of steps may have up to 50 meV left. The size correction (after Kumagai and Oba) uses a static permittivity of 11.7.", "H₂ is taken as no richer than at 1000 K and 1 bar, and all else is at 0 K.", "Only its likeliest places were calculated, so a lower one may have been missed. Only the nearest neighbours are listed, so longer bonds may be left out.", "The remaining notes are on the crystal's structure and ground state.", "Without spin–orbit coupling, a narrow gap in r²SCAN+rVV10 of a compound of Sb, Te, Hg or Tl can be too wide as well as too narrow.", "With spin–orbit coupling a gap in r²SCAN+rVV10 is usually too narrow, so it needn't be nearer the real one than the gap without."], "caution": "The crystal's structure or ground state is in some doubt; see the notes after the results.", "structure": {"cell": {"a": 13.037}, "sites": [["Hg", "4a", 0, 0, 0], ["Cd", "4b", 0.5, 0.5, 0.5], ["Cd", "24g", 0.0003, 0.25, 0.25], ["Te", "16e", 0.375, 0.375, 0.375], ["Te", "16e", 0.8747, 0.8747, 0.8747]], "relaxed_in": "r²SCAN+rVV10", "starting_structure": "an ordered model of a disordered alloy, made by putting other elements into a structure from the Materials Project or the Crystallography Open Database and relaxing it with the learned potential PET-OMat"}, "values": {"host_band_gap_eV": 1.28, "stable_charges": [1, -1], "transition_levels": [{"charges": "+1/-1", "above_valence_band_eV": 1.09, "below_conduction_band_eV": 0.19}], "formation_energy_with_fermi_level_at_valence_band_top_eV": {"+1": 1.07, "-1": 3.25}, "formation_energy_with_fermi_level_in_mid_gap_eV": 1.71, "growth_for_these_energies": {"favours_the_defect": "most", "chemical_potentials_from_elements_at_0_K_eV": {"H": -0.71}, "in_equilibrium_with": ["H₂ gas at 1000 K and 1 bar"]}}, "ground_state": {"method": "r²SCAN+rVV10", "program": "our DFT code", "energy_above_hull_meV_per_atom": 2, "magnetic_order": "none"}, "notes_on_the_results": {"notes": ["Aligned by the mean electrostatic potential, HSE06's valence-band top lies 0.22 eV below r²SCAN+rVV10's, and its conduction-band bottom 0.21 eV above r²SCAN+rVV10's, whose gap is 0.85 eV with the supercell's settings. These values leave out spin–orbit coupling, which narrows the ground state's gap by 0.25 eV. Unless it is said below, a deep level stays put while those edges move, so its depth changes by that edge's shift.", "With r²SCAN+rVV10, VASP also relaxed the states that are stable or nearly so in a larger supercell, of 128 atoms whose images lie 18.4 Å apart, and corrected them likewise. That changed their energies by +0.07 eV at +1, +0.03 eV at 0 and +0.03 eV at −1. The results include those changes, while the structures and any other state's energy are the first cell's. Counting from the valence-band top, the first cell alone gave (+1/−1) at 1.11 eV.", "The level (+1/−1) takes more than one electron at once (negative U), and there the charge 0 lies 0.18 eV higher by a hydrogen-like estimate.", "At a charge of +1, it has 1 Te at 1.69 Å. At a charge of −1, it has 2 Cd at 1.94 Å, and 2 Cd atoms have moved 0.7 to 0.8 Å towards it.", "The remaining notes are on the crystal's structure and ground state.", "The ground state's band edges weren't searched for again with spin–orbit coupling, so its gap with that may be too wide."]}, "run_times": {"this_property": ["Our DFT code, r²SCAN single point, 2 runs (16 atoms): 5 s (16 k-points) and 16 s (4×4×4 k-mesh) on 4 vCPUs (AMD EPYC).", "Our DFT code, r²SCAN single point with band energies (16 atoms, 4×4×4 k-mesh, bands at 20 k-points): 15 s on 16 vCPUs (AMD EPYC).", "Our DFT code, r²SCAN single point with band energies, 2 runs (16 atoms, 4×4×4 k-mesh): 23 s (bands at 2 k-points) and 26 s (bands at 4 k-points) on 4 vCPUs (AMD EPYC).", "Our DFT code, HSE06 single point with band energies (16 atoms, 3×3×3 k-mesh, bands at 1 k-point): 93 s on 16 vCPUs (AMD EPYC).", "Our DFT code, r²SCAN DFPT Γ-point phonons, permittivity and Born charges with their ground state (16 atoms, 4×4×4 k-mesh, further k-points of its own for the field's response): 3.0 min on 16 vCPUs (AMD EPYC).", "pydefect, finite-size charge corrections, 21 runs: 2 to 3 s each on 4 vCPUs, summing to 49 s.", "Its runs, timed or not, include those on the perfect crystal, and any on an element, but not those behind its hull of competing phases."]}}